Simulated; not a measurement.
{"series": "Ir(acac)* (acac is acetylacetonate, C5H7O2), on the clean faces of conductors", "what_changes": "the face", "about": "These values are gathered from the members' own records, and the series may have further members that aren't given here. A pair of members is compared in the methods that have both. The methods disagree on it if two put it in opposite orders, each by more than any stated margin, and it's otherwise too close to tell if one is within that margin. Signs are counted likewise. A percentage is null where the mean size is within the margin. Agreement between methods doesn't show that they're right.", "quantities": [{"quantity": "the energy of Ir(solid) + 5 CH4(g) + 2 H2O(g) → Ir(acac)* + 8.5 H2(g), in eV", "methods_and_checks": ["Plane-wave PAW DFT. rev-vdW-DF2 made the structures and vibrations, from starts that learned potentials proposed, and r²SCAN+rVV10, optB88-vdW and RPBE are single points on those structures. optB88-vdW is close kin to rev-vdW-DF2, so their agreement shows little, and RPBE has no dispersion, so it binds large fragments too weakly. A star marks what is adsorbed. Each fragment is alone in its cell on a clean face, where a film that grows is crowded and rough. Energies are electronic, with no zero-point energy unless they say so. Against 9 binding energies of H, O and small molecules on Ru, Rh and Ir, derived from measurements, the mean absolute error was 0.33 eV (29% of the mean size) in rev-vdW-DF2, 0.49 (43%) in r²SCAN+rVV10, 0.33 (29%) in optB88-vdW and 0.29 (25%) in RPBE. In rev-vdW-DF2, all of them were too strong. RPBE's error is mostly that of NH₃ and two alkanes, which it binds too weakly or not at all. In rev-vdW-DF2, 7 differences between them of over 0.2 eV (0.61 on average) were 25% off, and 100% had the right sign. So rev-vdW-DF2 missed our pass mark (0.2 eV and 25%, with differences under 50% off and 85% right in sign). Trends between faces are barely tested. No measured case had a halogen, a precursor or a large ligand, or was on Mo or a compound. In all 26 whole reactions that were checked against tabulated enthalpies (of metal halides, carbonyls and RuO₄), all four methods put the way from the gaseous precursor to the film too far uphill, by a mean 1.6 to 1.9 eV a molecule (47% to 57% of the mean size). Their spread doesn't show this error, and how it's shared among the steps is unknown."], "members": [{"member": "Ir(100)", "rev-vdW-DF2": 4.33, "r²SCAN+rVV10": 4.65, "optB88-vdW": 4.18, "RPBE": 6.78}, {"member": "Ir(111)", "rev-vdW-DF2": 5.5, "r²SCAN+rVV10": 5.9, "optB88-vdW": 5.3, "RPBE": 7.63}, {"member": "Ir(211)", "rev-vdW-DF2": 3.86, "r²SCAN+rVV10": 4.14, "optB88-vdW": 3.73, "RPBE": 5.97}], "agreement": {"margin": 0.05, "all methods but RPBE": {"on_each_member's_sign": {"agree": 3, "disagree": 0}, "on_each_pair's_order": {"agree": 3, "disagree": 0}}, "all methods": {"on_each_member's_sign": {"agree": 3, "disagree": 0}, "on_each_pair's_order": {"agree": 3, "disagree": 0}}, "r²SCAN+rVV10 against rev-vdW-DF2": {"on_each_member's_sign": {"agree": 3, "disagree": 0}, "on_each_pair's_order": {"agree": 3, "disagree": 0}, "mean_difference": 0.333, "mean_absolute_difference_as_percent_of_the_mean_size": 7.3, "mean_absolute_difference_in_changes_between_members_as_percent_of_their_mean_size": 7.3}, "optB88-vdW against rev-vdW-DF2": {"on_each_member's_sign": {"agree": 3, "disagree": 0}, "on_each_pair's_order": {"agree": 3, "disagree": 0}, "mean_difference": -0.16, "mean_absolute_difference_as_percent_of_the_mean_size": 3.5, "mean_absolute_difference_in_changes_between_members_as_percent_of_their_mean_size": 4.3}, "RPBE against rev-vdW-DF2": {"on_each_member's_sign": {"agree": 3, "disagree": 0}, "on_each_pair's_order": {"agree": 3, "disagree": 0}, "mean_difference": 2.23, "mean_absolute_difference_as_percent_of_the_mean_size": 48.9, "mean_absolute_difference_in_changes_between_members_as_percent_of_their_mean_size": 20.7}}}]}